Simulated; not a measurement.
{"formula": "AgCd2InSe4", "space_group": "I-42m", "property": "point defect", "of": {"defect": "Y on Cd's site"}, "method": {"name": "DD-RSH-CAM supercell at one k-point, with the atoms held where r²SCAN+rVV10 left them after a search in PBEsol, and corrected for its size", "program": "VASP 6.6.1, with our DFT code for the band gap and the permittivities, and pydefect 0.10.1 for the correction", "known_error": "Seventeen donors' levels were 0.19 eV from measured ones on average, but the six deeper than 0.1 eV were 0.4 off and the worst 1.7."}, "notes": ["Charges from +1 to −1 were calculated, in a supercell of 48 atoms whose images lie 11.4 Å apart. There, at one mean-value k-point, away from Γ, VASP relaxed nine defect structures with PBEsol, and then, with r²SCAN+rVV10, the best at each charge that the defect held. A relaxation stops, often at its first step in the second functional, once it is predicted to gain under 4 meV more in the first or 8 meV in the second, and that gain is counted. One that runs out of steps may have up to 50 meV left. The size correction (after Kumagai and Oba) uses a static permittivity of 10.4 to 10.6 by axis.", "Only the nearest neighbours are listed, so longer bonds may be left out.", "A shallow level's depth isn't the hybrid's own, since the model takes its mass and permittivity from the study in r²SCAN.", "The remaining notes are on the crystal's structure and ground state.", "r²SCAN+rVV10 puts Cu's and Ag's filled d levels too high, so such a compound's gap is typically 0.6 to 1.1 eV too narrow, and can close."], "caution": "Some of these results are doubtful; see the notes after them.", "structure": {"cell": {"a": 6.115, "c": 11.978}, "sites": [["Ag", "2a", 0, 0, 0], ["Cd", "4d", 0, 0.5, 0.25], ["In", "2b", 0, 0, 0.5], ["Se", "8i", 0.2468, 0.2468, 0.3769]], "relaxed_in": "r²SCAN+rVV10", "starting_structure": "a calculated one from the Alexandria database"}, "values": {"host_band_gap_eV": 1.64, "stable_charges": [1, 0], "transition_levels": [{"charges": "+1/0", "above_valence_band_eV": 1.63, "below_conduction_band_eV": 0.01, "kind": "shallow donor"}]}, "ground_state": {"method": "r²SCAN+rVV10", "program": "our DFT code", "energy_above_hull_meV_per_atom": 1, "magnetic_order": "none"}, "notes_on_the_results": {"notes": ["VASP then ran DD-RSH-CAM on two of the defect's structures and on the perfect cell, with the atoms held. Those are the states that were stable in r²SCAN or might become so, and the hybrid hasn't tested any other charge. The valence-band top is the perfect cell's highest level, moved by r²SCAN's step from its k-point to the true top, and the gap of 1.6 eV is DD-RSH-CAM's by our DFT code. DD-RSH-CAM's share of exact exchange falls from 100% at short range to 14% at long range, which is the inverse of the crystal's electronic permittivity, and is half way between at 0.4 Å.", "As the Fermi level rises through the gap, the defect's charge goes from +1 to 0. (+1/0) is shallow: no deeper state of its electron was found, and a hydrogen-like model with a calculated band mass of 0.1 free-electron masses binds it by roughly 0.013 eV. No negative state was found to be stable in the gap.", "Counting from the valence-band top, the study from r²SCAN+rVV10's energies, in HSE06's gap of 1.2 eV, has (+1/0) shallow, about 0.013 eV from the conduction-band bottom by a hydrogen-like model.", "At a charge of +1, it has 4 Se at 2.72 Å, where Cd had 4 Se at 2.64 Å.", "In DD-RSH-CAM some of the charge is in a band at a charge of 0, so that state is left out.", "At a charge of −1 the extra electrons spread widely from each of the search's usual starting structures that settled in PBEsol, whose conduction band lies too low. So four distorted starting structures were relaxed again at a k-point where that band lies 0.62 eV higher. The lowest structure that kept those electrons localised was relaxed in r²SCAN+rVV10 at the usual k-point, and kept them there too.", "These further numbers aren't settled. A state at a charge of 0 isn't counted, since some of the charge is in a band. If it is counted, then by DD-RSH-CAM's own states, at +1 and 0, (+1/0) lies 0.71 eV inside the conduction band. The energy of so spread an electron depends on the cell. At its one k-point, the perfect crystal's lowest empty level lies 1.09 eV above the conduction-band bottom, and the electron gains up to 0.23 eV by exchange with itself."]}, "run_times": {"this_property": ["Our DFT code, r²SCAN DFPT permittivity and Born charges with their ground state (8 atoms, 200 k-points, further k-points of its own for the field's response): 26 s on 16 vCPUs (AMD EPYC).", "Our DFT code, RPA@r²SCAN dielectric matrix at one q-point with its ground state (8 atoms, 4 k-points, 934 empty bands, 150 eV screening cutoff): 12 s on 16 vCPUs (AMD EPYC).", "Our DFT code, DD-RSH-CAM single point (8 atoms, 75 k-points): 25 s on 16 vCPUs (AMD EPYC).", "Our DFT code, r²SCAN single point, 2 runs (8 atoms): 6 s (75 k-points) and 12 s (200 k-points) on 4 vCPUs (Intel Xeon 6975P-C).", "Our DFT code, r²SCAN single point with band energies, 3 runs (8 atoms): from 8 s (75 k-points, bands at 4 k-points) to 14 s (5×5×5 k-mesh, bands at 70 k-points) on 4 vCPUs, summing to 31 s.", "Our DFT code, HSE06 single point (8 atoms, 75 k-points): 36 s on 16 vCPUs (AMD EPYC).", "Our DFT code, r²SCAN DFPT Γ-point phonons, permittivity and Born charges with their ground state (8 atoms, 200 k-points, further k-points of its own for the field's response): 4.3 min on 4 vCPUs (Intel Xeon 6975P-C).", "pydefect, finite-size charge corrections, 11 runs: 2 to 3 s each on 4 vCPUs, summing to 23 s.", "Its runs, timed or not, include those on the perfect crystal, and the semilocal search for the defect's structures."]}}